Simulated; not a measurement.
{"formula": "Cs2NaSnSb2", "space_group": "Ibam", "property": "optical response and colour of a metal", "method": {"name": "r²SCAN+rVV10", "program": "dft", "known_error": "In our tests on 21 metals, its reflectance near 633 nm missed the measured one by 4 percentage points in the median, but by 19 to 28 in copper, TiN and AuAl₂, and in an earlier test by 38 in VN."}, "notes": ["The spectrum is that of independent particles, without local fields or spin–orbit coupling. The free electrons' damping isn't calculated, but taken as 0.1 eV. The transitions between bands are smeared by 0.1 eV, and their lifetimes, which would smooth peaks and dips, are left out.", "A reflectance is a flat surface's at normal incidence, and the colour is that of its mirror reflection in daylight. They and ε are means over polarisations. The film is free-standing and has that mean ε, and the sunlight is AM1.5G. The sphere is far smaller than the wavelength, and a value for a range is a mean over photon energy. The dip is the lowest clear local minimum from 390 to 750 nm, and its place is only rough.", "The lowest plasmon is taken as the first energy at which ε₁ rises through zero with an ε₂ under 2, or under 5 if that zero is sharp. The strongest peak of energy loss can lie far higher."], "structure": {"cell": {"a": 7.444, "b": 17.083, "c": 7.449}, "sites": [["Cs", "8j", 0.2353, 0.1723, 0], ["Na", "4a", 0, 0, 0.25], ["Sn", "4b", 0.5, 0, 0.25], ["Sb", "8j", 0.2281, 0.405, 0]], "relaxed_in": "r²SCAN+rVV10", "starting_structure": "a calculated one from the Open Quantum Materials Database"}, "values": {"unscreened_plasma_energy_of_free_electrons_eV": 1.78, "least_unscreened_plasma_energy_over_polarisations_eV": 0.24, "polarisation_of_plasmon_and_onset": "along c", "lowest_plasmon_eV": 0.79, "interband_onset_eV": 1.22, "width_of_clear_window_above_plasmon_eV": 0.42, "reflectance_percent": {"450 nm": 35, "550 nm": 32, "633 nm": 28, "650 nm": 29}, "permittivity_at_633_nm": {"ε1": 7.3, "ε2": 6.8}, "dip_in_reflectance": {"wavelength_nm": 620, "reflectance_percent": 28}, "interband_ε2": {"0.5 eV": 0.06, "0.75 eV": 0.15, "1 eV": 0.26, "1.25 eV": 2.9, "1.5 eV": 11, "2 eV": 6.8, "3 eV": 11, "5 eV": 6.5}, "colour_CIELAB": {"L*": 63, "a*": -2, "b*": -5, "C*": 5}, "sunlight_absorbed_by_an_opaque_piece_percent": 66, "daylight_through_a_10_nm_film_percent": 48, "width_of_hyperbolic_range_eV": 0.43, "absorption_of_a_small_sphere_in_water_um2_per_um3": {"400 to 700 nm": 11, "700 to 1350 nm": 3.5}, "mean_interband_ε2_from_800_to_2500_nm": 2.6}, "ground_state": {"method": "r²SCAN+rVV10", "program": "dft", "energy_above_hull_meV_per_atom": 0, "magnetic_order": "none"}, "notes_on_the_results": {"notes": ["The free electrons' plasma energy is 1.78 eV (1.4 along a, 0.2 along b and 2.7 along c). The plasmon is given for light polarised along c, where the crystal conducts best. With the transitions between bands, the lowest plasmon lies at 0.79 eV, where that polarisation's ε₁ rises through zero and ε₂, with the free electrons' part, is 1.6. By axis, the lowest plasmons are: none under 8 eV (a zero at 0.42 eV is too damped) along a, none under 8 eV along b and 0.79 eV along c.", "Up to 8 eV, the mean ε₂ of the transitions between bands has local peaks of 10 at 1.6 eV and 11 at 3.4 eV. For light polarised along c, the ε₂ of the transitions between bands first reaches 1 at 1.22 eV. It stays under 1 from the plasmon up to 1.22 eV, which is a clear window of 0.42 eV.", "At 633 nm, by axis, ε is 4.9 + 3.5i along a, 5.3 + 5.4i along b and 12 + 12i along c. Depending on the polarisation, it reflects 20% along a, 25% along b and 40% along c, a contrast of 20 points.", "Between 0.5 and 5 eV, a small sphere of it in water absorbs with its most prominent peak at 0.71 eV, where its cross-section for each volume is 12 μm² per μm³ and ε is −3.1 + 2.1i for the polarisation that absorbs most. By 5 eV that cross-section has risen further, to 82. The sphere's plasmon needs ε₁ near −3.5 and a small ε₂.", "From 0.3 eV, the lowest energy that is looked at, to 0.73 eV the crystal is hyperbolic: ε₁ is negative for one polarisation and positive for another, and in both larger in size than ε₂. The loss matters least at 0.47 eV, where ε is 2.0 + 1.9i along a, 9.7 + 0.12i along b and −22 + 6.9i along c. Its upper end is set by the negative ε₁, and just beyond it ε is −1.9 + 1.9i along c."]}, "run_times": {"this_property": ["r²SCAN+rVV10 single point with independent-particle optics (12 atoms, 128 k-points, 196 bands, k·p interpolation between the k-points): 67 s on 16 vCPUs (Intel Xeon)."]}}